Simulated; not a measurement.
{"formula": "La9Ru4In5", "space_group": "I4/mmm", "property": "dilute substitutional solute", "of": {"solute": "Al"}, "method": {"name": "r²SCAN supercell, relaxed in a fixed cell and corrected for its strain", "program": "dft", "known_error": "In pure non-magnetic metals, plain r²SCAN missed 22 measured heats of solution by 0.13 eV on average and up to 0.5, 32 changes of volume by 0.6 Å³ and up to 3.8, with transition metals' the worst, and 18 bindings with a vacancy by 0.07 eV and up to 0.2, and all three heats at saturation were 0.3 to 0.7 eV too high; no compound was checked."}, "notes": ["One atom of Al took the place of one of In or Ru or La in a supercell of 54 atoms that repeats every 10.9 Å, and the atoms were relaxed in the fixed cell. Each of five unlike sites was calculated.", "An element's sites are numbered in the order in which the structure lists them."], "values": {"replaces": "In", "site": ["In", "8h", 0.2196, 0.2196, 0], "heat_of_solution_from_its_element_eV": -0.73, "chemical_potential_of_the_replaced_atom_for_that_heat_from_its_element_eV": -0.9, "heat_of_solution_at_saturation_eV": 0.54, "change_of_volume_Å3_per_solute_atom": -4.1}, "structure": {"cell": {"a": 10.884, "c": 8.368}, "sites": [["La", "2a", 0, 0, 0], ["La", "16n", 0, 0.2788, 0.3011], ["Ru", "8i", 0.3484, 0, 0], ["In", "2b", 0, 0, 0.5], ["In", "8h", 0.2196, 0.2196, 0]], "relaxed_in": "r²SCAN", "starting_structure": "a calculated one from the Open Quantum Materials Database"}, "ground_state": {"method": "r²SCAN", "program": "dft", "energy_above_hull_meV_per_atom": 0, "magnetic_order": "none"}, "notes_on_the_results": {"notes": ["Its heat of solution on In2 is −0.73 eV, counted from fcc Al (space group Fm-3m), so dissolving it gives off heat. That is for the growth of the host that favours the solute most, with a chemical potential, counted from the element at 0 K, of −0.90 eV for In, in equilibrium with solid La₃RuIn from OQMD and solid La₅Ru₃In₂ (structure by analogy). The heat would be −0.20 eV on In1, −0.01 eV on Ru, 0.67 eV on La2 and 0.97 eV on La1, in the growth that favours each. So those differences needn't be site preferences. The Al prefers the site of In2 to that of Ru by 0.80 eV where the host is grown poorest in In, the site of In2 to that of Ru by 0.67 eV where it is poorest in Ru, and the site of In2 to that of Ru by 0.94 eV where it is poorest in La. At saturation the heat on In2 is 0.54 eV, with chemical potentials, counted from the elements at 0 K, of −1.22 eV for Al and −0.86 eV for In, in equilibrium with solid La₃RuIn from OQMD, solid RuAl from the Materials Project and solid La₈Ru₃In₇ (structure by analogy). That heat depends on how stable solid La₃RuIn and solid La₈Ru₃In₇ really are, for which only a predicted structure was used. The higher the heat at saturation, the less dissolves.", "With the Al on In2, relaxing moves the nearest atoms: 2 Ru by 0.19 Å inwards. The Al ends 0.09 Å off the site, and as nearest neighbours has 2 Ru at 2.55 Å. By the cell's stress and the host's bulk modulus, each atom of Al would shrink the crystal by 4.1 Å³, or 15% of a mean atom's volume. This state has no moments, and no run started with one on the solute.", "On In1 the Al would change the volume by −4.3 Å³, and has 8 La at 3.36 Å. On Ru it would change the volume by +6.7 Å³, ends 0.67 Å off the site, and has 1 Ru at 2.61 Å and 2 In at 3.06 Å. On La2 it would change the volume by −9.6 Å³, and has 3 Ru at 2.62 to 2.74 Å. On La1 it would change the volume by −5.0 Å³, ends 0.61 Å off the site, and has 1 Ru at 2.97 Å, 2 In at 3.03 Å and 2 La at 3.39 Å.", "No site between the atoms was calculated. Each cell was relaxed again after the Al had been pushed 0.3 Å off its place, so that no symmetry could hold it. That lowered the cell's energy by 0.03 eV for the lone Al on La1, and the results above are for that form. A lower form may still have been missed. Zero-point motion and the entropy of vibrations are left out."]}, "run_times": {"this_property": ["Choice of a supercell: 3 s on 16 vCPUs (AMD EPYC).", "r²SCAN single point, 17 runs: from 50 s (54 atoms, 16 k-points, spin-polarised) to 6.2 min (54 atoms, 147 k-points) on 16 vCPUs (Intel Xeon), summing to 52 min.", "r²SCAN single point, 4 runs (54 atoms, 147 k-points): 5.8 to 8.9 min each on 32 vCPUs (Intel Xeon), summing to 28 min.", "r²SCAN relaxation in a fixed cell, 17 runs (54 atoms, 16 k-points): from 34 s (5 steps) to 5.0 min (11 steps) on 16 vCPUs, summing to 34 min.", "Together these used 38 vCPU-hours.", "Its runs, timed or not, include those on the perfect crystal, but not any shared ones behind its elements' energies and its competing phases."]}}